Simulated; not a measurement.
{"formula": "Sr3Pd4Sn4", "space_group": "C2/m", "property": "plasma frequency and Fermi velocity", "method": {"name": "r²SCAN", "program": "The DFT code and BoltzTraP2 26.3.1", "known_error": "In our tests on 28 metals, its plasma frequencies missed the measured ones by 13% in the median and were mostly too high, most of all in the magnets Fe and FeSn, at 1.7 and 2.6 times the measured."}, "notes": ["BoltzTraP2 interpolated the bands from 1527 irreducible k-points. The sums over the Fermi surface are at 300 K, without spin–orbit coupling. The plasma frequency is Drude's, unscreened. All electrons are taken to have one mean free path λ, which isn't calculated. Correlations that make electrons heavier are left out."], "values": {"plasma_frequency_eV": 3.77, "rms_fermi_velocity_1e5_m_per_s": 5.61, "resistivity_times_mean_free_path_1e-16_ohm_m2": 20.4, "lowest_plasma_frequency_eV": 2.39, "highest_plasma_frequency_eV": 4.58, "resistivity_times_mean_free_path_along_best_axis_1e-16_ohm_m2": 14.3, "resistivity_times_mean_free_path_along_worst_axis_1e-16_ohm_m2": 53.8}, "structure": {"cell": {"a": 26.653, "b": 4.665, "c": 4.643, "beta": 98.9}, "sites": [["Sr", "2a", 0, 0, 0], ["Sr", "4i", 0.1492, 0, 0.6408], ["Pd", "4i", 0.2482, 0, 0.2819], ["Pd", "4i", 0.3987, 0, 0.9101], ["Sn", "4i", 0.2985, 0, 0.8238], ["Sn", "4i", 0.4468, 0, 0.4533]], "relaxed_in": "r²SCAN", "starting_structure": "a calculated one from the Alexandria database"}, "ground_state": {"method": "r²SCAN", "program": "dft", "energy_above_hull_meV_per_atom": 26, "magnetic_order": "none"}, "notes_on_the_results": {"notes": ["The plasma frequency is 4.58 eV at 2° from c, 4.00 along b and 2.39 at 2° from the normal to the bc plane, with a root mean square of 3.77. On their own k-mesh, these sums have 0.45 states per eV and atom at the Fermi level.", "The resistivity times λ is 14.3 × 10⁻¹⁶ Ω m² along c, 17.1 along b and 53.8 normal to the bc plane, with a harmonic mean of 20.4."]}, "run_times": {"this_property": ["r²SCAN single point with band energies, 8 runs (11 atoms, 168 k-points): from 9 s (bands at 73 k-points) to 86 s (bands at 764 k-points) on 16 vCPUs, summing to 5.3 min.", "BoltzTraP2, band interpolation and Boltzmann transport, 4 runs (11 atoms, 8 bands): from 5 s (73 irreducible k-points) to 20 s (1,527 irreducible k-points) on 4 vCPUs (AMD EPYC), summing to 37 s.", "Together these used 88 vCPU-minutes."]}}